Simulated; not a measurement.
{"material": "Fd-3m PrMg₂(111) on Fm-3m DyH₂(111)", "family": "joints between two conductors", "design": {"substrate": "DyH2", "film": "PrMg2", "fit": 1}, "method": "One abrupt interface between two stoichiometric slabs in vacuum, at 0 K, with the film strained to the substrate. Indices are on the axes of each space group's standard setting. Each crystal was relaxed beforehand in r²SCAN+rVV10 in VASP. The learned potential PET-MAD ranked its faces and endings, and with D3 chose the arrangement, and but for magnetic metals and some other magnets set the film's thinning and inner displacements and each slab's far face, which DFT holds as they are. r²SCAN+rVV10 in our DFT code (PAW, 480 eV, dipole correction) relaxed up to 6 Å on each side of the interface, and the same atoms of each slab alone, for up to three pairs of endings. The values are those of the pair with the highest work of separation less the cost of its two cuts, which is the potential's less what the bare slabs gain in DFT.", "check_against_measurements": {"summary": "The works were compared with published values for 30 pairs. The 6 pairs of solid elements, whose values rest on estimated surface energies, were 0.27 J/m² off (root mean square), but the 24 of a metal on a carbide, nitride or boride, mostly measured as liquid drops and then raised by 28% (the median by which the solid metals' calculated surface energies exceed their liquids' measured surface tensions), were 1.3 J/m² too high on average, and their differences hardly beat predicting none (1.15 against 1.26 J/m²). The work functions of 41 faces, nearly all of elements, were 0.31 eV off, and 0.11 eV too low on average. Works between other compounds, and the distance, are unchecked. About a fifth of the library was added after this comparison: most of its magnets, ordered alloys and semimetals, every crystal of over 24 atoms, and those with Pr, Nd or a noble gas.", "properties": {"work of separation": {"bar": "missed, with an error in a change of 1.18 J/m², against a bar of 0.45 and 1.44 for predicting no change", "least_change_taken_as_resolved": "1.45 J/m²"}, "contact potential": {"bar": "missed, with an error in a change of 0.41 eV, against a bar of 0.30 and 0.82 for predicting no change", "least_change_taken_as_resolved": "0.45 eV"}}}, "known_limit": "Where our DFT code holds a lanthanide's 4f shell in the core, it uses pslibrary's PAW files with an added f projector. That projector was set by agreement with VASP, so a repeat in VASP isn't wholly independent.", "warnings": ["The 4f electrons of Pr and Dy are held in the core, as for a trivalent atom, by pslibrary's PAW files with an added f projector that was set by agreement with VASP.", "Nothing tests how far the two crystals would react in time, or whether this interface could be grown. Other faces, endings or oxygen contents can give very different values."], "substrate": {"formula": "DyH2", "space_group": "Fm-3m", "lattice_lengths_A": [5.168, 5.168, 5.168], "face": "(111)", "cells_in_the_ending": 1, "outer_planes_before_relaxing": "H, Dy at 0.7 Å, H at 1.5 Å, H at 3.0 Å", "on_the_relaxed_bare_face": "each element's outermost atom lies at a depth of 0.0 Å for H and 0.9 Å for Dy", "bare_work_function_eV": 2.95}, "film": {"formula": "PrMg2", "space_group": "Fd-3m", "lattice_lengths_A": [8.689, 8.689, 8.689], "face": "(111)", "cells_in_the_ending": 1, "outer_planes_before_relaxing": "Pr, Mg at 0.6 Å, Pr at 1.3 Å", "on_the_relaxed_bare_face": "each element's outermost atom lies at a depth of 0.0 Å for Pr and 0.3 Å for Mg", "note": "The lattice lengths are the unstrained crystal's, and the bare levels the strained film's.", "bare_work_function_eV": 3.29}, "fit": "1 cell of PrMg₂(111) on 3 of DyH₂(111), with [1-10] along [1-21], in 34.7 Å² and 54 atoms; the film is strained by +3.0% and +3.0% in the plane and −3.4% along its normal", "values": {"work_of_separation_J_per_m2": 1.56, "shortest_distance_across_A": 2.17, "contact_potential_eV": 0.33}, "standard_errors": {"work_of_separation_J_per_m2": 0.14, "contact_potential_eV": 0.23}, "definitions": {"work_of_separation_J_per_m2": "The energy to part the interface into two relaxed slabs, with the film still strained.", "shortest_distance_across_A": "The shortest distance between an atom of the substrate and one of the film.", "contact_potential_eV": "The film's work function less the substrate's, on the bare faces that join.", "standard_errors": "Rough allowances for tied endings, a field in a slab, charge in r²SCAN's bands or a semimetal's gap on the k-mesh. They aren't statistical, and leave out the method's own error."}, "search": ["the learned potential PET-MAD, with D3's dispersion, relaxed 32 placings of 2 pairs of endings, and has a work of separation of 1.50 J/m² for this one", "DyH₂ ends, before relaxing and in one cell of its face, in H, Dy at 0.7 Å, H at 1.5 Å, H at 3.0 Å", "PrMg₂ ends, before relaxing and in one cell of its face, in Pr, Mg at 0.6 Å, Pr at 1.3 Å", "the potential has no spin, and was given Y in place of Dy and La in place of Pr"], "other_endings": ["in the same DFT with PrMg₂ ending in Mg₃, Pr at 1.9 Å, Mg at 2.5 Å, which ranks 0.27 J/m² behind: contact potential +0.79 eV and work of separation 1.28 J/m², with a bare work function of 3.74 eV for PrMg₂ and Mg–H nearest across (its joined cell's furthest atom, of Dy, moved 0.19 Å)", "another pair of endings ties with the first, in this ranking or in the potential's alone, so its values could have come first"], "bonding": "shortest distance across 2.17 Å (Mg–H, the film's atom first); contacts within 1.17 times their covalent radii and 0.7 Å of both atoms' shortest: Pr–H 5.8 per nm² at 2.30–2.41 Å", "structure": {"cell_A": [[0.0, 6.33, 0.0], [-5.482, -3.165, 0.0], [0.0, 0.0, 38.4]], "symbols": "H Dy H H Dy H H Dy H H Dy H H Dy H H Dy H H Dy H H Dy H H Dy H H Dy H H Dy H H Dy H Mg Mg Mg Pr Mg Pr Mg Mg Mg Pr Mg Pr Mg Mg Mg Pr Mg Pr", "substrate_atoms": 36, "positions_from_the_learned_potential_A": [[-3.66, 2.11, 6.62], [-3.66, -0.0, 7.55], [-1.84, 1.05, 8.23], [-3.66, -0.0, 9.74], [-1.83, 1.05, 10.52], [-3.66, 2.11, 11.26], [-1.83, 1.06, 12.76], [-3.65, 2.11, 13.51], [-3.66, 0.0, 14.29], [-3.64, 2.12, 15.75], [-3.65, 0.02, 16.55], [-1.82, 1.05, 17.34], [-0.01, 2.11, 6.62], [-0.01, -0.0, 7.55], [-3.67, -2.11, 8.23], [-0.01, -0.0, 9.74], [-3.66, -2.11, 10.52], [-0.01, 2.11, 11.26], [-3.66, -2.11, 12.76], [-0.0, 2.1, 13.51], [-0.0, 6.33, 14.29], [-5.47, -1.07, 15.75], [-0.01, 6.31, 16.55], [-3.65, 4.21, 17.14], [-1.83, -1.05, 6.62], [-1.83, 3.16, 7.55], [-0.01, 4.22, 8.23], [-1.84, 3.16, 9.74], [-0.01, 4.22, 10.52], [-1.84, -1.06, 11.26], [-0.0, 4.22, 12.77], [-1.83, -1.06, 13.51], [-1.82, 3.17, 14.29], [-1.84, -1.06, 15.75], [-1.8, 3.15, 16.55], [-5.48, 1.05, 17.03], [-0.9, 5.8, 31.78], [-3.63, 1.05, 31.78], [-0.9, 2.63, 31.78], [-3.64, 4.21, 30.06], [-1.8, 1.05, 29.38], [-5.46, 1.05, 28.84], [-2.72, 2.64, 26.95], [-5.46, -2.11, 26.96], [-2.72, -0.53, 26.95], [-5.46, 1.05, 25.23], [-3.63, 4.22, 24.53], [-1.82, 1.05, 23.82], [-4.59, -0.47, 22.14], [-1.74, 4.21, 22.14], [-4.58, 2.57, 22.14], [-1.82, 1.03, 19.81], [-5.47, 1.05, 19.34], [-3.64, -2.09, 19.49]], "relaxed_positions_A": [[-3.66, 2.11, 6.62], [-3.66, -0.0, 7.55], [-1.84, 1.05, 8.23], [-3.66, -0.0, 9.74], [-1.83, 1.05, 10.52], [-3.66, 2.11, 11.26], [-1.83, 1.05, 12.74], [-3.65, 2.11, 13.49], [-3.66, -0.0, 14.27], [-3.65, 2.12, 15.72], [-3.67, 0.03, 16.5], [-1.83, 1.05, 17.3], [-0.01, 2.11, 6.62], [-0.01, -0.0, 7.55], [-3.67, -2.11, 8.23], [-0.01, -0.0, 9.74], [-3.66, -2.11, 10.52], [-0.01, 2.11, 11.26], [-3.66, -2.11, 12.75], [-0.01, 2.11, 13.49], [-0.0, 6.32, 14.27], [-5.47, -1.07, 15.72], [-0.02, 6.3, 16.5], [-3.66, 4.22, 17.09], [-1.83, -1.05, 6.62], [-1.83, 3.16, 7.55], [-0.01, 4.22, 8.23], [-1.84, 3.16, 9.74], [-0.01, 4.22, 10.52], [-1.84, -1.06, 11.26], [-0.01, 4.22, 12.75], [-1.84, -1.05, 13.49], [-1.83, 3.17, 14.27], [-1.84, -1.06, 15.73], [-1.79, 3.15, 16.5], [-5.48, 1.05, 17.08], [-0.91, 5.81, 31.73], [-3.64, 1.06, 31.73], [-0.9, 2.64, 31.73], [-3.64, 4.22, 30.01], [-1.81, 1.06, 29.33], [-5.47, 1.06, 28.78], [-2.72, 2.65, 26.9], [-5.47, -2.1, 26.9], [-2.72, -0.52, 26.9], [-5.46, 1.06, 25.18], [-3.64, 4.23, 24.47], [-1.82, 1.05, 23.75], [-4.6, -0.48, 22.07], [-1.75, 4.22, 22.06], [-4.59, 2.57, 22.07], [-1.83, 1.06, 19.71], [-5.49, 1.05, 19.25], [-3.67, -2.12, 19.39]], "largest_force_eV_per_A": 0.022}, "run_times": ["structure search with the learned potential PET-MAD and D3 (54 atoms): 129 s on 16 vCPUs (AMD EPYC).", "r²SCAN+rVV10 relaxation of a slab in our DFT code, 5 runs (18 to 54 atoms): 20 to 156 s each on 16 vCPUs (AMD EPYC).", "r²SCAN+rVV10 single point of a slab in our DFT code, 5 runs (18 to 54 atoms): 19 to 112 s each on 16 vCPUs (AMD EPYC)."]}